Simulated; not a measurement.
{"formula": "Ca2Cr(PO4)2·2H2O", "space_group": "P-1", "property": "magnetocrystalline anisotropy and orbital moments", "method": {"name": "r²SCAN with spin–orbit coupling, in the projected form, by second variation", "program": "dft", "known_error": "Our tests hardly cover such a crystal, and so don't give its error. r²SCAN has no unique form for spins that can tilt. On 60 random magnets with small cells, in the DFT code but with older PAW data and coarser k-meshes, the spin–orbit part in its multicollinear form, which we trust less, differed from the projected form's by a median of 21%, and had the other sign for 6. In the projected form, second variation came within 10% of self-consistent runs for 56 of the 58 of those that had both."}, "notes": ["These values belong to the calculated collinear order, which may well not be the real one, and another order would have others.", "The anisotropy field is 2K/M, the magnetic hardness is √(K/μ₀M²), and the bound on the energy product is for a coercivity as large as that field.", "None of the insulators with first-row d³ or high-spin d⁵ ions that we set against measurement had a measured anisotropy over 0.3 meV per magnetic atom. Where the calculated one was larger, PBE and r²SCAN have differed by as much as a factor of two or three.", "The anisotropy is for 0 K, and includes the dipolar energy. We haven't tested the orbital moments against measurements.", "The remaining notes are on the crystal's structure and ground state.", "In our tests on oxides, the gap in r²SCAN with a U missed measured ones by 0.5 eV on average, and was about as often too wide as too narrow.", "r²SCAN+U can choose the wrong magnetic order, or give one to a crystal that really has none."], "caution": "Some of these results are doubtful; see the notes after them.", "values": {"anisotropy_constant_MJ_per_m3": 0.33, "anisotropy_energy_meV_per_magnetic_atom": 0.4, "easy_axis": "[0.42 1 0.45]", "hard_axis": "[1 −0.56 −0.28]", "direction_is_clear_of_the_known_error": null, "anisotropy_field_T": 3.5, "magnetic_hardness_parameter": 2.68, "bound_on_the_energy_product_kJ_per_m3": 12, "spin_magnetisation_T": 0.24, "orbital_moments_μB": {"spins along [0.42 1 0.45]": {"Cr": -0.032}, "spins along [−0.06 −0.59 1]": {"Cr": -0.011}}}, "structure": {"cell": {"a": 5.593, "b": 5.831, "c": 6.588, "alpha": 87.63, "beta": 74.4, "gamma": 69.23}, "sites": [["Ca", "2i", 0.327, 0.4016, 0.7656], ["Cr", "1a", 0, 0, 0], ["H", "2i", 0.0844, 0.7223, 0.3289], ["H", "2i", 0.1937, 0.0676, 0.5718], ["P", "2i", 0.3591, 0.2522, 0.2355], ["O", "2i", 0.0675, 0.1528, 0.7094], ["O", "2i", 0.1365, 0.3301, 0.1228], ["O", "2i", 0.3093, 0.4568, 0.4021], ["O", "2i", 0.3833, 0.0059, 0.3323], ["O", "2i", 0.3778, 0.7579, 0.9307]], "relaxed_in": "r²SCAN+U (U = 1 eV on Cr)", "starting_structure": "a calculated one from the Open Quantum Materials Database"}, "ground_state": {"method": "r²SCAN+U", "program": "dft", "energy_above_hull_meV_per_atom": 24, "magnetic_order": "ferromagnetic", "kind_of_order_is_decided_in_this_method": false}, "notes_on_the_results": {"notes": ["These values may be far off, even in sign, since it is an insulator whose Cr has 4 of one spin's d orbitals, and none of the other's, over 80% full.", "Spin–orbit coupling is added to the collinear state by second variation. In r²SCAN the spin moments within atomic spheres are Cr 3.12 μB. This calculation leaves out the U, so its moments and gap differ from the ground state's. Without spin–orbit coupling, and on a rough k-mesh, the gap is about 1.9 eV.", "The easiest direction comes out as [0.42 1 0.45]. Spins along [−0.06 −0.59 1] cost 0.40 meV per magnetic atom more, and along [1 −0.56 −0.28], the hardest, 0.46. The barrier between the first two is K = 0.333 MJ/m³.", "In meV per magnetic atom, the energy along [−0.06 −0.59 1] less that along [0.42 1 0.45] is made of +0.399 from spin–orbit coupling in second variation and +0.003 from the dipolar fields between the atoms (without a sample's shape). Half the change in each element's spin–orbit energy is Ca +0.000, Cr +0.405, H +0.000, P +0.001, O −0.005. That splits what two elements cause together equally between them, and would add up to the first part if second order were exact.", "Orbital moments are means over a site's atoms, projected on orthogonalised (Löwdin) atomic orbitals, in second variation, and positive where parallel to the atom's spin.", "The dipolar part is summed over the spin density of the run without spin–orbit coupling. It leaves out each atom's field on itself, taking an atom to be all the points that lie nearest to it. With touching spheres as the atoms, it would be +0.027 meV per magnetic atom, in place of +0.003.", "In its projected form, r²SCAN sees the spin density only along the direction that is being tested, so a tilt of the spins away from that direction has no exchange field.", "The finest k-mesh has 384 points, with a smearing of 0.05 eV. The directions are compared by their free energies at that smearing. The PAW data and the cutoff, of 594 eV, are the defaults of the DFT code.", "The remaining notes are on the crystal's structure and ground state.", "The magnetic order is undecided, since the lowest states are too close to rank with confidence."]}, "run_times": {"this_property": ["r²SCAN single point (19 atoms, 48 k-points, spin-polarised): 36 s on 4 vCPUs (Intel Xeon).", "NumPy and SciPy, dipolar sum over the spin density: 19 s on 4 vCPUs (Intel Xeon).", "r²SCAN single point with force-theorem magnetic anisotropy, continued from the converged state (19 atoms, 48 k-points, 384-point k-mesh for the non-self-consistent bands, spin-polarised): 6.0 min on 4 vCPUs (Intel Xeon).", "Together these used 28 vCPU-minutes."]}}